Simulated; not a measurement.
{"material": "amorphous Al₅₀Sr₃₈La₁₂ oxide", "family": "amorphous high-κ oxides", "design": {"base": "Al", "second": "La", "second_percent": 12, "third": "Sr", "third_percent": 38, "fourth": null, "fourth_percent": 0, "nitrogen": 0}, "nominal_atomic_percent": {"Al": 21.65, "La": 5.19, "O": 56.71, "Sr": 16.45}, "method": "One cell of this glass, which learned potentials quenched from the melt and DFT then relaxed. One cell's values scatter about the glass's. Springs kept the hot anions from pairing. So fast a quench leaves more disorder than a real glass has, and the composition may really crystallise or unmix. VASP then calculated the cells in r²SCAN+rVV10 at one k-point, without spin. A cell counts as relaxed if no force is over 0.15 eV/Å. A learned potential proposes how the ions follow a strain or a field, and directions in which it slides are pinned. That can leave one cell's modulus a fifth too high. The moduli are Voigt's averages, an upper bound. Neighbours are counted within 1.32 times the cation's usual distance to its three nearest anions, and their means are over the cations. The mean bond length averages each kind of bond's median. The formation energy is from the elements' crystals and molecules, whose runs had their own cutoff and k-meshes, with no correction. The electrons' responses are plain r²SCAN's. The spectrum is of independent electrons on a finer mesh, with the empty bands raised by HSE06's shift. Tauc's line is fitted where α is 30,000 to 200,000 per cm, and no gap is given where it ends well below the cells' lowest transitions. The index is at 633 nm, from ε∞ in a finite field, with that spectrum's dispersion.", "check_against_measurements": {"summary": "Against measurements on dense films and bulk glasses of oxides and oxynitrides, this method's mean error, and its root-mean-square error in a change, were: density 1% low and 5% (45 cases); Young's modulus 18% low and 21% (29 cases); index 1% high and 3% (34 cases); dielectric constant κ 3% low and 37% (76 cases); Tauc gap 13% low and 23% (31 cases, and 1 with no value). Over amorphous materials of all sorts, they were 1% high and 2% for 50 bond lengths, and 1% high and 13% for 53 coordination numbers. No formation energy or thermal conductivity was compared.", "properties": {"density": {"bar": "met", "least_change_taken_as_resolved": "12%"}, "Young's modulus": {"bar": "missed, with an error in a change of 21% (23% among films), against a bar of 11% and 64% for predicting no change", "least_change_taken_as_resolved": "26%"}, "refractive index": {"bar": "missed, with an error in a change of 4.1% among films, against a bar of 3.5% and 19% for predicting no change", "least_change_taken_as_resolved": "7%"}, "dielectric constant κ": {"bar": "missed, with an error in a change of 37% (45% among films), against a bar of 15% and 90% for predicting no change", "least_change_taken_as_resolved": "57%"}, "Tauc gap": {"bar": "missed, with an error in a change of 23%, against a bar of 9% and 39% for predicting no change", "least_change_taken_as_resolved": "26%"}, "mean bond length": {"bar": "missed, with an error in a change of 2.7% among films, against a bar of 2% and 22% for predicting no change", "least_change_taken_as_resolved": "4%"}, "mean coordination number": {"bar": "missed, with an error in a change of 13% (15% among films), against a bar of 10% and 69% for predicting no change", "least_change_taken_as_resolved": "17%"}}}, "atoms_in_the_cell": {"Al": 21, "La": 5, "O": 55, "Sr": 16}, "density_g_per_cm3": 4.057, "youngs_modulus_gpa": 72.96, "mean_coordination": 5.31, "mean_bond_length_angstrom": 2.277, "formation_energy_ev_per_atom": -3.274, "static_dielectric_constant": 12.263, "refractive_index": 1.749, "tauc_gap_ev": 5.229, "bulk_modulus_gpa": 66.444, "shear_modulus_gpa": 27.7, "electronic_dielectric_constant": 2.992, "hse06_gap_between_levels_at_gamma_ev": 4.816, "failures": [], "structure_from_the_learned_potential": {"cubic_cell_side_angstrom": 11.329, "positions_angstrom": {"Al": [[5.441, 7.783, 2.764], [4.298, 9.615, 4.991], [1.153, 5.281, 9.73], [5.96, 10.611, 2.748], [1.612, 9.307, 5.904], [9.703, 1.839, 0.453], [4.286, 6.134, 8.884], [5.369, 7.107, 0.261], [3.183, 0.362, 7.241], [0.105, 0.369, 4.755], [4.035, 9.789, 0.668], [8.576, 0.884, 9.207], [3.316, 0.165, 9.738], [10.581, 8.005, 10.228], [8.374, 3.727, 9.771], [1.703, 9.665, 2.933], [2.314, 2.696, 5.337], [10.101, 5.507, 3.77], [4.046, 4.228, 3.151], [8.791, 0.657, 2.952], [2.173, 4.251, 7.711]], "La": [[5.706, 9.429, 8.31], [7.012, 4.332, 2.077], [7.788, 11.027, 5.958], [7.74, 6.658, 9.153], [0.784, 2.146, 9.762]], "O": [[6.717, 9.024, 2.648], [2.898, 2.923, 3.696], [5.524, 4.304, 4.172], [0.456, 6.704, 10.395], [4.344, 8.175, 1.312], [4.267, 6.135, 10.662], [10.414, 6.954, 4.682], [1.162, 7.897, 6.78], [4.523, 0.39, 8.443], [5.733, 10.18, 5.988], [0.606, 8.468, 2.313], [9.816, 3.215, 10.678], [0.978, 11.263, 3.291], [1.54, 4.276, 11.063], [10.112, 4.15, 4.819], [0.76, 1.904, 5.305], [10.107, 1.218, 8.358], [7.632, 4.778, 11.006], [2.441, 8.982, 4.372], [7.913, 10.777, 8.391], [9.437, 7.886, 0.203], [0.095, 1.602, 0.74], [2.252, 4.341, 6.001], [8.785, 4.68, 8.334], [3.245, 5.731, 2.967], [2.553, 10.191, 1.477], [4.487, 10.856, 3.696], [3.14, 10.088, 6.462], [9.042, 0.478, 10.868], [7.16, 1.752, 6.223], [8.742, 5.71, 2.664], [2.905, 2.972, 8.601], [7.508, 2.284, 9.277], [4.317, 7.636, 8.026], [7.075, 7.767, 7.345], [9.78, 7.797, 8.691], [2.933, 1.337, 10.928], [6.324, 8.087, 10.502], [1.953, 0.132, 8.537], [9.702, 0.732, 4.492], [2.551, 5.727, 8.682], [5.414, 5.028, 8.197], [0.484, 4.34, 8.368], [0.233, 9.428, 10.067], [5.37, 10.869, 1.097], [4.886, 7.986, 4.408], [8.953, 2.185, 2.02], [7.097, 0.442, 3.447], [6.041, 6.426, 1.765], [3.743, 9.861, 10.268], [0.251, 10.392, 5.882], [0.13, 5.289, 2.601], [9.256, 10.568, 2.085], [3.511, 1.662, 6.127], [4.739, 3.328, 1.756]], "Sr": [[7.739, 9.823, 0.271], [10.036, 5.409, 0.592], [5.678, 6.301, 5.999], [5.409, 1.852, 4.563], [9.483, 2.852, 6.612], [10.59, 10.174, 8.064], [10.501, 6.276, 6.967], [2.174, 8.409, 8.92], [3.163, 1.143, 1.99], [1.942, 6.588, 1.26], [0.009, 10.518, 0.821], [0.106, 2.897, 3.025], [5.533, 2.596, 7.887], [3.884, 3.639, 10.848], [9.476, 8.239, 2.795], [1.627, 6.465, 4.56]]}}, "structure_relaxed_by_dft": {"cubic_cell_side_angstrom": 11.319, "positions_angstrom": {"Al": [[5.423, 7.771, 2.766], [4.284, 9.633, 4.973], [1.144, 5.251, 9.735], [5.956, 10.612, 2.734], [1.621, 9.324, 5.913], [9.701, 1.832, 0.462], [4.266, 6.134, 8.89], [5.359, 7.102, 0.259], [3.182, 0.386, 7.231], [0.115, 0.384, 4.744], [4.04, 9.794, 0.657], [8.565, 0.855, 9.21], [3.317, 0.161, 9.722], [10.557, 7.979, 10.224], [8.36, 3.698, 9.767], [1.707, 9.663, 2.926], [2.324, 2.711, 5.323], [10.105, 5.529, 3.799], [4.046, 4.246, 3.139], [8.784, 0.674, 2.96], [2.174, 4.231, 7.71]], "La": [[5.675, 9.411, 8.283], [6.997, 4.301, 2.043], [7.782, 11.015, 5.94], [7.707, 6.619, 9.1], [0.787, 2.127, 9.767]], "O": [[6.705, 9.016, 2.645], [2.882, 2.956, 3.677], [5.527, 4.303, 4.155], [0.445, 6.68, 10.387], [4.348, 8.181, 1.306], [4.226, 6.15, 10.665], [10.378, 7.003, 4.69], [1.154, 7.923, 6.804], [4.525, 0.398, 8.43], [5.729, 10.202, 5.953], [0.617, 8.456, 2.308], [9.804, 3.206, 10.681], [0.981, 11.262, 3.278], [1.546, 4.247, 11.067], [10.219, 4.221, 4.903], [0.773, 1.917, 5.29], [10.097, 1.192, 8.368], [7.605, 4.761, 10.985], [2.438, 8.994, 4.374], [7.902, 10.733, 8.4], [9.429, 7.868, 0.225], [0.106, 1.596, 0.748], [2.274, 4.352, 6.001], [8.77, 4.64, 8.323], [3.262, 5.761, 2.967], [2.555, 10.18, 1.465], [4.475, 10.865, 3.669], [3.155, 10.106, 6.449], [9.042, 0.465, 10.873], [7.171, 1.756, 6.211], [8.74, 5.646, 2.695], [2.909, 2.941, 8.582], [7.49, 2.248, 9.306], [4.281, 7.614, 7.992], [7.034, 7.737, 7.303], [9.757, 7.744, 8.691], [2.932, 1.331, 10.916], [6.308, 8.066, 10.463], [1.951, 0.132, 8.527], [9.707, 0.768, 4.489], [2.541, 5.701, 8.689], [5.416, 5.024, 8.24], [0.487, 4.301, 8.373], [0.208, 9.408, 10.052], [5.384, 10.865, 1.076], [4.863, 7.994, 4.408], [8.946, 2.201, 2.025], [7.092, 0.452, 3.438], [6.032, 6.42, 1.759], [3.745, 9.846, 10.245], [0.261, 10.406, 5.877], [0.138, 5.325, 2.615], [9.259, 10.574, 2.098], [3.52, 1.673, 6.103], [4.735, 3.345, 1.743]], "Sr": [[7.739, 9.799, 0.268], [10.022, 5.401, 0.61], [5.598, 6.29, 5.992], [5.409, 1.849, 4.549], [9.522, 2.817, 6.596], [10.558, 10.123, 8.036], [10.518, 6.233, 6.957], [2.153, 8.374, 8.948], [3.094, 1.155, 1.978], [1.954, 6.587, 1.242], [0.011, 10.496, 0.817], [0.122, 2.932, 3.026], [5.555, 2.597, 7.881], [3.899, 3.624, 10.818], [9.468, 8.244, 2.793], [1.634, 6.487, 4.55]]}}, "run_times": ["melt and quench on the learned potential PET-MAD-S 1.6 (with VASP's single points, to correct its pressure), 6 runs (97 atoms): 6,741 to 10,267 s each on 4 vCPUs (AMD EPYC).", "r²SCAN+rVV10 relaxation in VASP, 6 runs (97 atoms): 489 to 3,154 s each on 16 vCPUs (AMD EPYC).", "r²SCAN response to a field in VASP, 4 runs (97 atoms): 1,313 to 2,641 s each on 16 vCPUs (AMD EPYC, Intel Xeon).", "r²SCAN+rVV10 force constants in VASP, 4 runs (97 atoms): 547 to 868 s each on 16 vCPUs (AMD EPYC, Intel Xeon).", "r²SCAN+rVV10 elastic constants in VASP, 6 runs (97 atoms): 783 to 1,499 s each on 16 vCPUs (AMD EPYC, Intel Xeon).", "HSE06 levels in VASP, 4 runs (97 atoms): 207 to 307 s each on 16 vCPUs (AMD EPYC, Intel Xeon).", "r²SCAN optical spectrum in VASP, 4 runs (97 atoms): 556 to 1,161 s each on 16 vCPUs (AMD EPYC, Intel Xeon)."]}